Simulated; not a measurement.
{"formula": "Li2MgSiSe4", "space_group": "Pmn2_1", "property": "Bader charges", "method": {"name": "r²SCAN, with Bader's analysis of the density", "program": "our DFT code", "known_error": "In our tests on over 100 crystals, our DFT code's and VASP's mean charges of an element differed by 0.01 e in the median, and by about 0.3 e at most, in perchlorates, where our DFT code's match a calculation with all the electrons."}, "notes": ["A Bader charge is not an oxidation state: in a salt it's usually smaller, and in an alloy it also counts how the atoms share the space.", "Our own script averages the atoms' charges, and gives any maximum of the density on a bond between two like atoms of a non-metal or metalloid to those atoms.", "The remaining notes are on the crystal's structure and ground state.", "The gap in r²SCAN is typically 20 to 30% too narrow, by our tests."], "structure": {"cell": {"a": 7.969, "b": 7.171, "c": 6.613}, "sites": [["Li", "4b", 0.2445, 0.1715, 0], ["Mg", "2a", 0, 0.3557, 0.495], ["Si", "2a", 0, 0.6724, 1.0002], ["Se", "2a", 0, 0.373, 0.8878], ["Se", "2a", 0, 0.6841, 0.3444], ["Se", "4b", 0.2311, 0.8287, 0.8854]], "relaxed_in": "r²SCAN", "starting_structure": "a calculated one from the Alexandria database"}, "values": {"mean_charges_e": {"Li": 0.88, "Mg": 1.65, "Si": 2.29, "Se": -1.43}, "mean_basin_volumes_Å3": {"Li": 3.8, "Mg": 7.1, "Si": 8.2, "Se": 41.5}}, "ground_state": {"method": "r²SCAN", "program": "our DFT code", "energy_above_hull_meV_per_atom": 0, "magnetic_order": "none"}, "run_times": {"this_property": ["Our DFT code, r²SCAN single point with Bader charges (16 atoms, 120 k-points): 58 s on 4 vCPUs (Intel Xeon)."]}}